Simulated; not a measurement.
{"formula": "CePtIn", "space_group": "P-62m", "property": "orbital make-up of the electronic states", "method": {"name": "r²SCAN, with Löwdin's projections of the states", "program": "our DFT code", "known_error": "In our tests on 61 crystals, our DFT code and VASP agreed within 0.05 eV on a centre and 1 point on a share nine times in ten, but another choice of orbitals often changes a share by 10 to 60% of itself, and typically moves a centre by 0.1 eV, or by 0.3 for an early metal's d and 0.7 for a metal's p."}, "notes": ["Our DFT code projects the states on free atoms' orbitals, made orthogonal by Löwdin's method, and our own script averages over energy, so counts and shares are approximate.", "A shell's centre is the mean energy of the middle 80% of its filled states, over all its element's atoms, and its marks are the means around their 10% and 90% points. Its count includes its share of the bonds, so a formally empty shell has one too.", "Energies are from the Fermi level, and states are counted down to −12 eV, or −17 for Ce 5d, In 5s and In 5p. A shell may have gaps between its marks, so its centre is a mean and needn't be a level. Weight in a distant band can pull a mark far out, and the centre too.", "Densities of states are of both spins, and are converged to about 5%, except beside narrow peaks and in dips. Those at the Fermi level are averaged over about 0.1 eV, so beside a steep edge they take in its tail.", "The rest of the states lies in shells that aren't named, such as most elements' outer s, or in no orbital, as between the atoms. Most metals' empty p shells aren't projected on, so their neighbours' counts and shares take in part of that weight.", "The d shell of Ce is wide enough to take in part of the neighbours' states, so its weight in the filled states and at the Fermi level can be too high.", "These states are calculated without spin–orbit coupling, which would split Ce 4f, In 5p and Pt 5d.", "The remaining notes are on the crystal's structure and ground state.", "r²SCAN leaves the 4f electron of trivalent Ce at the Fermi level, which can make an insulator a metal. A partly filled 4f shell has several states in r²SCAN, and a calculation can end in one that is up to 0.1 eV per atom above the lowest.", "r²SCAN can give a metal moments that are too large, or that the real one lacks, and can choose the wrong order."], "caution": "The crystal's structure or ground state is in some doubt; see the notes after the results.", "values": {"filled_shells": {"Ce 5d": {"electrons_per_atom": 2.2, "centre_eV": -2.56, "lower_mark_eV": -5.5, "upper_mark_eV": -0.3}, "Ce 4f": {"electrons_per_atom": 1.2, "centre_eV": -0.25, "lower_mark_eV": -2.1, "upper_mark_eV": 0.0}, "Pt 5d": {"electrons_per_atom": 8.9, "centre_eV": -3.39, "lower_mark_eV": -4.3, "upper_mark_eV": -2.4}, "In 5s": {"electrons_per_atom": 1.1, "centre_eV": -5.66, "lower_mark_eV": -7.8, "upper_mark_eV": -1.7}, "In 5p": {"electrons_per_atom": 2.0, "centre_eV": -2.49, "lower_mark_eV": -5.5, "upper_mark_eV": -0.3}}, "states_at_the_fermi_level_per_eV_per_atom": 1.35, "mean_states_per_eV_per_atom_in_ranges_from_the_fermi_level": {"−1.5 to 0 eV": 0.73, "−0.3 to 0 eV": 1.61, "0 to 0.3 eV": 0.69, "0 to 1.5 eV": 1.55}, "shares_at_the_fermi_level_percent": {"Ce 4f": 59, "Ce 5d": 17, "In 5p": 15, "Pt 5d": 4, "In 5s": 1, "the rest": 4}, "states_at_the_fermi_level_per_eV_per_atom_of_its_element": {"Ce 5d": 0.69, "Ce 4f": 2.41, "Pt 5d": 0.15, "In 5s": 0.032, "In 5p": 0.61}}, "structure": {"cell": {"a": 7.715, "c": 4.045}, "sites": [["Ce", "3f", 0.4131, 0, 0], ["Pt", "1a", 0, 0, 0], ["Pt", "2d", "1/3", "2/3", 0.5], ["In", "3g", 0.7497, 0, 0.5]], "relaxed_in": "r²SCAN", "starting_structure": "a calculated one from the Materials Project"}, "ground_state": {"method": "r²SCAN", "program": "our DFT code", "energy_above_hull_meV_per_atom": 0, "magnetic_order": "ferromagnetic", "kind_of_order_is_decided_in_this_method": false}, "notes_on_the_results": {"notes": ["Within 1.5 eV of the Fermi level the density of states, per eV and atom and averaged over about 0.1 eV, is highest (6.13) at the upper end of that range. Within 1.5 eV of the Fermi level it is lowest (0.26) at −1.45 eV.", "The remaining notes are on the crystal's structure and ground state.", "Learned potentials relaxed some other structures of this formula and put them higher, and DFT didn't calculate them, so one may still be lower.", "The magnetic order is undecided, since the lowest states are too close to rank with confidence."]}, "run_times": {"this_property": ["Our DFT code, r²SCAN single point with density of states (9 atoms, 324 k-points, 1,600-point k-mesh for the density of states, spin-polarised): 88 s on 16 vCPUs (AMD EPYC)."]}}